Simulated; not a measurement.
{"formula": "Sr2Mn3Sb2O2", "space_group": "I4/mmm", "property": "relaxed structure and formation energy", "method": {"name": "r²SCAN", "program": "dft", "known_error": "On magnetic metals in our tests, it missed measured formation enthalpies by 0.08 eV per atom and volumes by 2% on average. Its competing phases and elements may have used any of our builds. Put on one zero, their energies agreed within 0.13 meV per atom in nine of ten, but about one magnetic run in fifty ended in another state."}, "notes": ["A learned potential took the relaxation's first steps, and DFT finished it. No distortion of lower symmetry was looked for, except any that an order of spins or orbitals brings, so the crystal may be unstable against one.", "The values with spin–orbit coupling rest on a further run, with no atom moved and the spins started along c. All the others leave it out.", "The hull is built from a list of measured and predicted phases of these elements, in the same method. Most of those were relaxed by a learned potential and then loosely by DFT, which in a few left the potential's cell as it was.", "In our tests the cohesive energies of 22 transition metals missed by 0.4 eV per atom on average, and a compound carries its elements' errors in proportion.", "A label such as Mn1 counts that element's sites, in the structure's order.", "Our list of phases has no other structure of this formula, so none was compared.", "r²SCAN can give a metal moments that are too large, or that the real one lacks, and can choose the wrong order.", "r²SCAN's large moments on Mn made several metals' volumes over 5% too large in our tests."], "caution": "Some of these results are doubtful; see the notes after them.", "values": {"formation_energy_eV_per_atom": -1.504, "energy_above_hull_meV_per_atom": 0, "cohesive_energy_eV_per_atom": 4.18, "band_gap_eV": 0.0, "states_at_fermi_level_per_eV_per_atom": 0.23, "unenhanced_sommerfeld_coefficient_mJ_per_K2_per_mol_of_atoms": 0.54, "density_g_per_cm3": 5.7, "volume_Å3_per_atom": 19.91, "magnetic_order": "antiferromagnetic", "kind_of_order_is_decided_in_this_method": true, "net_moment_μB_per_formula_unit": 0.0, "formation_energy_with_spin_orbit_eV_per_atom": -1.504, "band_gap_with_spin_orbit_eV": 0.0, "states_at_fermi_level_with_spin_orbit_per_eV_per_atom": 0.23, "dimensions_of_bonding": 3, "is_polar": false, "nearest_neighbours_Å": {"Mn–O": 2.11, "Sr–O": 2.65, "Mn–Sb": 2.72}, "neighbours": {"Sr": "4 O at 2.65 Å, 1 Sr at 3.21 Å, 4 Mn at 3.39 Å and 4 Sb at 3.44 Å", "Mn1": "4 O at 2.11 Å and 2 Sb at 3.30 Å [MnO₄ square]", "Mn2": "4 Sb at 2.72 Å and 4 Mn at 2.99 Å", "Sb": "5 Mn (4 at 2.72 and 1 at 3.30 Å) and 4 Sr at 3.44 Å", "O": "2 Mn at 2.11 Å (180° apart) and 4 Sr at 2.65 Å [OMn₂Sr₄ octahedron, angles 74 to 106°]"}, "lowest_mixture_of_other_formulas": [{"formula": "SrMn2Sb2", "space_group": "P-3m1", "share_of_atoms": 0.556, "formation_energy_eV_per_atom": -0.68, "structure_is_from": "the Materials Project"}, {"formula": "Sr4Mn2O7", "space_group": "P2_1/c", "share_of_atoms": 0.241, "formation_energy_eV_per_atom": -2.765, "structure_is_by_analogy": true}, {"formula": "Sr2Mn2O5", "space_group": "Pbam", "share_of_atoms": 0.167, "formation_energy_eV_per_atom": -2.637, "structure_is_from": "the Materials Project"}, {"formula": "Mn", "share_of_atoms": 0.037}], "energy_above_that_mixture_meV_per_atom": -21}, "structure": {"cell": {"a": 4.228, "c": 20.055}, "sites": [["Sr", "4e", 0, 0, 0.4199], ["Mn", "2a", 0, 0, 0], ["Mn", "4d", 0, 0.5, 0.25], ["Sb", "4e", 0, 0, 0.1648], ["O", "4c", 0, 0.5, 0]], "relaxed_in": "r²SCAN", "before_relaxation": {"source": "a calculated one from the Materials Project", "space_group": "I4/mmm", "cell": {"a": 4.345, "c": 20.566}, "sites": [["Sr", "4e", 0, 0, 0.4216], ["Mn", "2a", 0, 0, 0], ["Mn", "4d", 0, 0.5, 0.25], ["Sb", "4e", 0, 0, 0.1609], ["O", "4c", 0, 0.5, 0]]}}, "notes_on_the_results": {"notes": ["The states at the Fermi level are averaged over about 0.1 eV. Its bands overlap so little that this average may be what gives it most of them, so they and the Sommerfeld coefficient are only rough.", "Through its 4 O, Sr shares a face with 1 Sr, edges with 4 Mn, and corners with 8 Sr (Sr–O–Sr 106 to 180°). Through its 4 O, Mn1 shares edges with 8 Sr, and corners with 4 Mn (Mn–O–Mn 180°). That count leaves out Sb.", "The formation energy is relative to fcc Sr (ferromagnetic in r²SCAN, unlike the real metal; the moments lower that metal by about 8 meV per Sr atom), antiferromagnetic δ-Mn (lower in r²SCAN than its usual form), rhombohedral Sb and O₂ molecules.", "The relaxed crystal is itself among the listed phases, one from the Materials Project, and the Materials Project or the COD lists a sample in its space group.", "In its magnetic order, a distortion strains the crystal by up to 0.3% and shifts atoms by up to 0.01 Å, which is averaged out in the structure that is given.", "It has no gap, as the valence and conduction bands overlap, by at least 0.17 eV.", "With spin–orbit coupling it has no gap, as the valence and conduction bands overlap by at least 0.15 eV. Without it there is none, as they overlap by at least 0.17 eV. The two overlaps come from different k-points, so a change in them needn't all be the coupling's."]}, "run_times": {"relaxation_and_ground_state": ["r²SCAN single point, 5 runs (9 atoms, spin-polarised): from 10 s (64 k-points) to 21 s (392 k-points, light settings) on 4 vCPUs (AMD EPYC), summing to 74 s.", "r²SCAN single point, 8 runs (spin-polarised): from 8 s to 22 s (both of those: 18 atoms, 128 k-points, light settings) on 16 vCPUs (AMD EPYC), summing to 2.1 min.", "r²SCAN relaxation, 4 runs (spin-polarised): from 13 s (9 atoms, 243 k-points, 7 steps) to 28 s (18 atoms, 135 k-points, 5 steps) on 16 vCPUs (AMD EPYC), summing to 89 s.", "r²SCAN single point with band energies, 3 runs (18 atoms, 252 k-points, spin-polarised): from 17 s (bands at 27 k-points) to 49 s (bands at 156 k-points) on 16 vCPUs (AMD EPYC), summing to 88 s.", "r²SCAN single point with density of states (18 atoms, 50 k-points, 400-point k-mesh for the density of states, spin-polarised): 27 s on 16 vCPUs (AMD EPYC).", "r²SCAN+SOC single point with density of states (18 atoms, 50 k-points, 400-point k-mesh for the density of states): 8.9 min on 16 vCPUs (AMD EPYC).", "r²SCAN+SOC single point with band energies (18 atoms, 50 k-points, bands at 14 k-points): 3.6 min on 16 vCPUs (AMD EPYC).", "Together these used 4.9 vCPU-hours."]}}